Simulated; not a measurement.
{"formula": "MgCdS2", "space_group": "P3m1", "property": "effective masses", "method": {"name": "r²SCAN without spin–orbit coupling or phonons, as the bare bands' conductivity masses, averaged over each edge's carriers at 300 K", "program": "The DFT code and BoltzTraP2 26.3.1", "known_error": "In our tests against HSE06 with spin–orbit coupling, r²SCAN's mean masses were 8% off for the electrons of 12 semiconductors and 13% off for the holes of nine, which were mostly too light."}, "notes": ["A carrier's mass is the harmonic mean over directions.", "The distance to the next band is the least at one k-point, among the states within 0.1 eV of the edge.", "Spin–orbit coupling splits a degenerate valence top, and can make the holes' density-of-states mass lighter.", "The remaining notes are on the crystal's structure and ground state.", "The gap in r²SCAN is typically 20 to 30% too narrow, by our tests."], "caution": "The crystal's structure or ground state is in some doubt; see the notes after the results.", "values": {"electron_mass_mₑ": 0.21, "electron_masses_by_direction_mₑ": {"in the ab plane": 0.22, "along c": 0.19}, "electron_density_of_states_mass_mₑ": 0.2, "effective_density_of_conduction_states_at_300_K_per_cm3": 2.3e+18, "conduction_bottom_at": "Γ", "distance_to_the_next_conduction_band_eV": 2.99, "hole_mass_mₑ": 2.0, "hole_masses_by_direction_mₑ": {"in the ab plane": 2.2, "along c": 1.8}, "hole_density_of_states_mass_mₑ": 3.9, "effective_density_of_valence_states_at_300_K_per_cm3": 1.9e+20, "valence_top_at": "Γ", "distance_to_the_next_valence_band_eV": 0.0}, "structure": {"cell": {"a": 3.899, "c": 6.571}, "sites": [["Mg", "1a", 0, 0, 0], ["Cd", "1b", "1/3", "2/3", 0.4708], ["S", "1b", "1/3", "2/3", 0.8431], ["S", "1c", "2/3", "1/3", 0.2771]], "relaxed_in": "r²SCAN", "starting_structure": "a calculated one from the Alexandria database"}, "ground_state": {"method": "r²SCAN", "program": "dft", "energy_above_hull_meV_per_atom": 86, "magnetic_order": "none"}, "notes_on_the_results": {"notes": ["Two bands meet at the valence top, to within 5 meV.", "The remaining notes are on the crystal's structure and ground state.", "Another structure of this formula, one built by analogy in space group P-4m2, lies 68 meV per atom below the crystal."]}, "run_times": {"this_property": ["r²SCAN single point with band energies, 5 runs (4 atoms, 144 k-points): from 5 s (bands at 136 k-points) to 10 s (bands at 320 k-points) on 4 vCPUs (AMD EPYC), summing to 40 s.", "BoltzTraP2, band interpolation and Boltzmann transport (4 atoms, 5 bands, 381 irreducible k-points): 14 s on 4 vCPUs (AMD EPYC).", "Together these used 3.6 vCPU-minutes."]}}